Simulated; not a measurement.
{"formula": "C16H22O10Pb2", "space_group": "P-1", "property": "Bader charges", "method": {"name": "r²SCAN+rVV10, with Bader's analysis of the density", "program": "our DFT code", "known_error": "In our tests on over 100 crystals, our DFT code's and VASP's mean charges of an element differed by 0.01 e in the median, and by about 0.3 e at most, in perchlorates, where our DFT code's match a calculation with all the electrons."}, "notes": ["Sites are numbered by element in the order of the structure's list, and are given only where an element's atoms differ by 0.05 e or more.", "A Bader charge is not an oxidation state: in a salt it's usually smaller, and in an alloy it also counts how the atoms share the space.", "Our own script averages the atoms' charges, and gives any maximum of the density on a bond between two like atoms of a non-metal or metalloid to those atoms.", "The values leave out spin–orbit coupling.", "The remaining notes are on the crystal's structure and ground state.", "The gap in r²SCAN+rVV10 is typically 20 to 30% too narrow, by our tests.", "With spin–orbit coupling a gap in r²SCAN+rVV10 is usually too narrow, so it needn't be nearer the real one than the gap without."], "values": {"mean_charges_e": {"Pb": 1.48, "H": 0.1, "C": 0.46, "O": -1.26}, "charges_of_unlike_sites_e": {"H1": 0.04, "H2": 0.04, "H3": 0.04, "H4": 0.0, "H5": 0.06, "H6": 0.05, "H7": 0.03, "H8": 0.03, "H9": 0.08, "H10": 0.65, "H11": 0.09, "C1": 1.68, "C2": -0.05, "C3": -0.01, "C4": 1.66, "C5": -0.05, "C6": 0.0, "C7": -0.05, "C8": 0.5}, "mean_basin_volumes_Å3": {"Pb": 23.3, "H": 6.2, "C": 8.7, "O": 15.6}}, "structure": {"cell": {"a": 7.42, "b": 7.448, "c": 10.014, "alpha": 93.65, "beta": 100.36, "gamma": 115.95}, "sites": [["Pb", "2i", 0.2078, 0.3639, 0.0552], ["H", "2i", 0.0616, 0.9761, 0.4152], ["H", "2i", 0.0385, 0.1666, 0.3295], ["H", "2i", 0.1273, 0.6185, 0.3261], ["H", "2i", 0.1315, 0.6677, 0.5024], ["H", "2i", 0.272, 0.1492, 0.3519], ["H", "2i", 0.2509, 0.471, 0.6415], ["H", "2i", 0.2815, 0.837, 0.7267], ["H", "2i", 0.3198, 0.845, 0.4273], ["H", "2i", 0.3254, 0.985, 0.8844], ["H", "2i", 0.3646, 0.2689, 0.7561], ["H", "2i", 0.467, 0.0431, 0.1633], ["C", "2i", 0.019, 0.9215, 0.1971], ["C", "2i", 0.1053, 0.0615, 0.3321], ["C", "2i", 0.2281, 0.6839, 0.4292], ["C", "2i", 0.3127, 0.6985, 0.903], ["C", "2i", 0.36, 0.4848, 0.5787], ["C", "2i", 0.3654, 0.5868, 0.4663], ["C", "2i", 0.3691, 0.8811, 0.8335], ["C", "2i", 0.492, 0.3984, 0.6122], ["O", "2i", 0.1216, 0.9471, 0.1073], ["O", "2i", 0.1274, 0.5936, 0.9101], ["O", "2i", 0.165, 0.222, 0.8247], ["O", "2i", 0.4492, 0.6488, 0.9563], ["O", "2i", 0.4904, 0.2986, 0.7219]], "relaxed_in": "r²SCAN+rVV10", "starting_structure": "a measured one from the Crystallography Open Database"}, "ground_state": {"method": "r²SCAN+rVV10", "program": "our DFT code", "energy_above_hull_meV_per_atom": 100, "magnetic_order": "none"}, "run_times": {"this_property": ["Our DFT code, r²SCAN+rVV10 single point with Bader charges (50 atoms, 90 k-points): 44 s on 16 vCPUs (AMD EPYC)."]}}